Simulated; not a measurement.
{"formula": "LiFe(AsO4)(OH)", "space_group": "P-1", "property": "magnetic ordering temperature, exchange couplings and magnons", "method": {"name": "r²SCAN+U (U = 2.5 eV on Fe) fit to collinear orders' energies, with a classical Monte Carlo", "program": "The DFT code and UppASD 6.0.2", "known_error": "On oxides and fluorides with a U it was mostly too low, and came within a quarter of the measured ordering temperature for 7 of 9 in our first test but only 1 of 11 in a second, where it gave 0.1 to 2 times the measured one, and it was far too high for a ferromagnetic iodide."}, "notes": ["The couplings are from the energies of collinear orders, with the relaxed crystal held. 27 runs were made, in cells of up to 36 atoms. The k-meshes have 24 to 48 points.", "The magnons are from linear spin-wave theory without anisotropy.", "The Curie–Weiss temperature is much rougher than an ordering temperature, and can have the wrong sign where couplings compete.", "A coupling's neighbours are the number of such pairs that an atom of its first site has, on average.", "With the same couplings, quantum spins S would have mean-field and Curie–Weiss temperatures (S + 1)/S times as large as these classical ones.", "With a U the couplings and magnons may still be too strong. Classical spins order too low, which can hide that in the temperature.", "An element's sites are numbered as they come in the structure.", "The remaining notes are on the crystal's structure and ground state.", "In our tests on oxides, the gap in r²SCAN with a U missed measured ones by 0.5 eV on average, and was about as often too wide as too narrow.", "r²SCAN+U can choose the wrong magnetic order, or give one to a crystal that really has none."], "structure": {"cell": {"a": 5.272, "b": 5.504, "c": 7.42, "alpha": 110.63, "beta": 105.22, "gamma": 98.15}, "sites": [["Li", "2i", 0.0682, 0.4422, 0.8199], ["Fe", "1a", 0, 0, 0], ["Fe", "1h", 0.5, 0.5, 0.5], ["H", "2i", 0.0084, 0.2757, 0.3527], ["As", "2i", 0.4501, 0.1346, 0.7672], ["O", "2i", 0.1242, 0.3153, 0.2781], ["O", "2i", 0.2084, 0.7647, 0.1124], ["O", "2i", 0.3023, 0.1752, 0.9477], ["O", "2i", 0.3383, 0.8164, 0.589], ["O", "2i", 0.3399, 0.3489, 0.6674]], "relaxed_in": "r²SCAN+U (U = 2.5 eV on Fe)", "starting_structure": "a measured one from the Crystallography Open Database"}, "values": {"neel_temperature_K": 86, "mean_field_temperature_K": 182, "curie_weiss_temperature_K": -202, "model_keeps_the_order": true, "magnon_bandwidth_meV": 20, "fastest_magnon_speed_km_per_s": 9.7, "slowest_magnon_speed_km_per_s": 2.3, "mean_spins_with_what_they_induce_μB": {"Fe1": 5.0, "Fe2": 5.0}, "chief_couplings": [{"pair": "Fe1–Fe2", "distance_Å": 3.73, "neighbours": 2, "spins": "opposed", "J_meV": -19.8}, {"pair": "Fe1–Fe2", "distance_Å": 5.32, "neighbours": 2, "spins": "parallel", "J_meV": -0.8}, {"pair": "Fe1–Fe2", "distance_Å": 5.69, "neighbours": 2, "spins": "parallel", "J_meV": -0.18}, {"pair": "Fe1–Fe2", "distance_Å": 6.21, "neighbours": 2, "spins": "opposed", "J_meV": -3.0}, {"pair": "Fe1–Fe1", "distance_Å": 5.27, "neighbours": 2, "spins": "opposed", "J_meV": -1.2}, {"pair": "Fe1–Fe1", "distance_Å": 7.42, "neighbours": 2, "spins": "parallel", "J_meV": -0.23}, {"pair": "Fe1–Fe1", "distance_Å": 7.46, "neighbours": 2, "spins": "parallel", "J_meV": -0.27}, {"pair": "Fe2–Fe2", "distance_Å": 5.27, "neighbours": 2, "spins": "opposed", "J_meV": -0.2}, {"pair": "Fe2–Fe2", "distance_Å": 5.5, "neighbours": 2, "spins": "opposed", "J_meV": -2.6}, {"pair": "Fe2–Fe2", "distance_Å": 7.46, "neighbours": 2, "spins": "parallel", "J_meV": -0.19}]}, "ground_state": {"method": "r²SCAN+U", "program": "dft", "energy_above_hull_meV_per_atom": 0, "magnetic_order": "antiferromagnetic"}, "notes_on_the_results": {"notes": ["They are fitted to E = −Σ J e·e over pairs of unit vectors, so a positive J favours parallel spins. There are 16 couplings, out to 7.5 Å, which take in those of longer bonds. Of the couplings, 6 are too small to tell from none, and taken as none. The fit has no separate term for one bond within that reach. The fit misses the energies by 0.07 meV per spin, where those energies span 50 meV per spin.", "All of one atom's couplings add up to: Fe1 +45.1, Fe2 +48.9 meV. In such a sum each counts as positive where it favours this order. In the model, parallel spins lie 50 meV per spin above this order, with the structure held.", "In the model this order is stable against every small turn, so no spiral, canting or other order lies lower."]}, "run_times": {"this_property": ["r²SCAN+U single point, 27 runs (spin-polarised): from 6 s to 31 s (both of those: 36 atoms, 24 k-points) on 16 vCPUs, summing to 6.3 min.", "UppASD, classical Heisenberg Monte Carlo temperature scan with the model's ground state and spin waves (4 spins and 28 couplings per cell, supercells of some thousands of spins): 24 s on 16 vCPUs (AMD EPYC).", "Together these used 1.8 vCPU-hours."]}}